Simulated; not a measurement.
{"material": "amorphous Hf₄₈La₂₉Al₂₃ oxide", "nominal_atomic_percent": {"Al": 8.39, "Hf": 17.52, "La": 10.58, "O": 63.5}, "how_its_cells_were_made": "The learned potential PET-MAD-S 1.6 cooled 6 melts of about 99 atoms (starting temperature 4000 to 4500 K) at 88 to 99 K/ps, with its pressure corrected to DFT's, to 45% of their starting temperature, and then to 300 K in a few ps. VASP, in r²SCAN+rVV10 without spin, then relaxed each glass's atoms and volume at 0 K. Springs kept the hot anions from pairing. So fast a quench leaves more disorder than a real glass has, and the composition may really crystallise or unmix.", "cell": "Number 1 of 6. One cell's values scatter about the glass's.", "atoms_in_the_cell": {"Al": 8, "Hf": 17, "La": 10, "O": 61}, "structure": {"method": "A learned potential's quench, last relaxed in r²SCAN+rVV10 by our DFT code.", "cubic_cell_side_angstrom": 10.83, "positions_angstrom": {"Al": [[1.86, 3.7, 0.23], [3.4, 4.26, 2.98], [7.85, 7.5, 8.63], [6.42, 8.35, 3.19], [3.13, 7.2, 4.04], [0.32, 7.73, 5.88], [4.14, 1.52, 4.71], [7.94, 1.63, 7.3]], "Hf": [[9.36, 0.74, 1.41], [2.53, 0.76, 9.88], [8.64, 6.37, 3.5], [3.86, 8.34, 9.45], [4.25, 4.2, 8.85], [2.76, 6.52, 7.12], [6.75, 0.32, 4.06], [9.69, 5.09, 6.33], [0.13, 8.95, 2.79], [0.6, 9.06, 9.33], [8.61, 8.58, 0.41], [7.52, 4.19, 8.59], [10.49, 2.0, 8.81], [1.63, 1.58, 2.68], [1.9, 3.09, 6.1], [9.32, 3.73, 0.98], [4.62, 0.44, 7.62]], "La": [[5.5, 8.12, 5.95], [10.57, 5.87, 9.31], [6.11, 5.72, 0.89], [6.46, 1.28, 10.35], [1.78, 10.53, 5.98], [6.02, 4.45, 4.95], [1.96, 6.73, 0.99], [9.56, 2.36, 4.6], [8.86, 9.61, 6.41], [3.83, 9.76, 1.81]], "O": [[7.89, 2.28, 1.07], [3.13, 0.49, 3.67], [0.99, 1.57, 4.64], [8.4, 0.92, 3.17], [5.99, 4.01, 10.0], [7.25, 9.2, 4.58], [3.72, 8.38, 7.37], [6.76, 6.69, 4.25], [5.08, 4.6, 2.7], [0.41, 4.73, 0.43], [4.83, 10.15, 9.57], [5.0, 10.65, 5.63], [10.45, 2.56, 2.43], [1.04, 1.81, 7.26], [10.74, 8.22, 0.34], [4.63, 8.12, 3.57], [5.73, 2.06, 4.22], [8.22, 4.97, 2.12], [0.59, 6.28, 7.0], [6.06, 10.04, 2.43], [3.52, 1.7, 6.36], [8.6, 4.68, 4.64], [1.87, 7.35, 9.14], [0.3, 4.07, 5.41], [2.32, 3.35, 1.9], [9.56, 7.0, 5.43], [4.02, 6.21, 5.48], [3.26, 3.2, 4.4], [5.77, 4.25, 7.43], [8.25, 10.49, 10.77], [0.53, 0.17, 9.56], [8.19, 2.36, 9.01], [7.13, 8.52, 7.48], [2.39, 9.42, 10.48], [10.25, 3.98, 8.12], [3.17, 4.75, 10.56], [9.48, 0.75, 7.55], [0.34, 8.97, 7.25], [7.15, 7.45, 10.21], [2.02, 7.72, 5.37], [10.77, 9.28, 4.74], [8.35, 5.97, 7.84], [2.64, 5.83, 3.04], [1.6, 2.56, 9.8], [8.16, 3.35, 6.67], [9.19, 9.55, 2.08], [6.51, 0.84, 7.96], [10.12, 2.07, 10.8], [7.88, 0.84, 5.67], [4.21, 7.53, 0.46], [8.6, 4.86, 10.27], [2.74, 4.44, 7.39], [2.73, 10.58, 8.09], [4.17, 1.97, 9.06], [4.27, 6.28, 8.61], [2.96, 0.97, 0.99], [9.41, 8.22, 9.12], [2.12, 8.38, 2.72], [7.49, 7.59, 1.98], [10.37, 7.05, 2.74], [0.52, 0.06, 2.03]]}}, "density": {"method": "The volume that VASP's r²SCAN+rVV10 gave after the learned potential's quench.", "known_error": "It was 4% from the measured density (root mean square) in 45 oxide glasses and dense films.", "g_per_cm3": 7.34}, "thermal_conductivity": {"method": "Calculated by the harmonic theory of Allen and Feldman, in r²SCAN+rVV10 without spin, by our plane-wave PAW DFT code. That relaxed the cell's atoms again at its volume, to 0.003 eV/Å, and found its force constants by perturbation theory, at 500 eV and Γ. They were interpolated to 4×4×4 wavevectors, with the long-ranged forces of the Born charges. A mode's diffusivity sums its couplings to the others by the heat flux, and we gave that sum's delta function a Gaussian's standard deviation of 1.2 meV, which is four spacings of the lower half of the modes. The modes have Bose–Einstein statistics, and the structure is frozen at every temperature. Anharmonicity, the long free paths of sound waves, any electrons' heat and a film's interfaces are left out.", "known_error": "It usually reads low, and it failed its check on films. For about 55 bulk oxide glasses at room temperature, it gave a median 0.8 of the measured value, and 0.65 to 1.1 for eight in ten. About a quarter of those were measured as diffusivities, which we multiplied by our own heat capacities. For 19 oxide and nitride films the median was 0.8 too, but that range was 0.5 to 1.6, and it predicted the changes between one laboratory's films no better than assuming none. In–Zn and In–Ga–Zn oxides read 0.45 to 0.75, and no oxide of Hf or Zr could be checked. Other temperatures are nearly unchecked, and the cold values can be much lower still, as Si₃N₄'s was at 100 K.", "at_300_k_w_per_m_k": 0.765, "along_x_y_and_z_at_300_k_w_per_m_k": [0.744, 0.761, 0.791], "by_temperature_w_per_m_k": {"100 K": 0.377, "150 K": 0.52, "200 K": 0.629, "250 K": 0.708, "300 K": 0.765, "400 K": 0.836, "500 K": 0.876, "600 K": 0.9}}, "dielectric_response": {"method": "Perturbation theory in r²SCAN+rVV10 by our DFT code, on a shifted 2×2×2 mesh, with the ions' part from the harmonic modes at Γ. One soft mode can dominate that part in a cell.", "known_error": "These weren't themselves checked against measurements. In 356 oxide cells both constants were a median 2% above those of a method in VASP, whose static constant erred by about 25% against measured oxides. That one was 1.6 to 1.8 times too high for five of nine films with much La or Zr, and only 0.4 to 0.6 of the four highest measured constants, those of Nb₂O₅, SrTa₂O₆, LaLuO₃ and a bismuth borate.", "electronic_dielectric_constant": 4.02, "static_dielectric_constant": 19.5, "mean_born_charges_e": {"Al": 2.85, "Hf": 4.81, "La": 4.17, "O": -2.4}}, "run_times": ["r²SCAN+rVV10 relaxation, perturbation theory with a field and Allen–Feldman sums in our DFT code (96 atoms): 645 s on 16 vCPUs (AMD EPYC)."]}